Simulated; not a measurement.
{"material": "ZrPt₃ on InGaP₂(001)", "family": "metallic compounds on III–V and II–VI semiconductors", "design": {"semiconductor": "InGaP2", "face": "(001)", "contact": "ZrPt3"}, "name": "ZrPt₃ on InGaP₂(001)", "semiconductor": "InGaP2", "semiconductor_face": "(001)", "contact": "ZrPt3", "contact_structure": "relaxed from COD 1522858", "contact_space_group": "Pm-3m", "spin": "none, so any magnetic order is left out", "terminating_element": null, "segregated_element": null, "method": "Periodic cells of alternating semiconductor and contact, each with two interfaces and its own orientation of the contact, which takes the strain. The learned potential PET-MAD chose each cell's endings and arrangement. Our DFT code then relaxed all but the semiconductor's middle in r²SCAN (PAW, 480 eV). A barrier joins r²SCAN's Fermi level to the bulk's HSE06 band edges through the electrostatic potential in that middle, with spin–orbit coupling in the valence edge. It and the interface energy are means of the cell's two interfaces. The interface energy is against the bulk semiconductor and the strained contact, whose strain energy is the learned potential's, at the chemical potentials given, which are in the middle of any range that is left free, and against the pure element for any added atoms. That with no reservoir has each cell at the potentials that favour it least, of those that the two crystals allow with the difference between the two mixed elements held as given. A relaxation has settled once its forces are under 0.12 eV/Å and the next step promises under 0.03 eV, or once they are under 0.35 eV/Å and two steps have gained under 0.03 eV.", "check_against_measurements": {"summary": "This method failed its comparison with measurements on such contacts. Against 47 published barriers of cleanly laid contacts on III–V crystals, nearly all pure metals and two on an antimony-covered face, it was 0.30 eV off (root mean square), and 0.19 eV too low on average. The difference between two contacts on one crystal was 0.22 eV off, which is worse than the 0.17 eV of predicting none, though the difference between two semiconductors under one metal did beat that. These compounds, the ordered alloys and interface energies are unchecked. So these values are this method's, and aren't known to be a real contact's.", "properties": {}}, "notes": ["every interface is clean and at 0 K; the search lets the outer 3 to 4 Å of each crystal mix, which for a reactive metal can take up most or all of the contact, as that may be only 11 Å thick", "the search is short and can miss the lowest arrangement, and the barriers have no image lowering or band bending", "the k-mesh is shifted to leave out the zone's centre, so states at a band's very edge aren't sampled; a negative barrier means that the Fermi level lies in the band, and its size is rough", "VASP supplied the band edges' small steps from the k-mesh to the true extrema, and the spin–orbit shift", "the two mixed elements' chemical potentials differ as the energies of formation of InP and GaP do, or as nearly as the contact allows", "InGaP₂ is an ordered crystal, which stands for the alloy with equal parts"], "caution": "Some of these results are doubtful; see the notes after them.", "electron_barrier_eV": 0.8, "hole_barrier_eV": 0.93, "hse06_band_gap_eV": 1.73, "interface_energy_J_per_m2": 0.76, "interface_energy_with_no_reservoir_J_per_m2": 1.25, "values_are": "means over the cells", "cells_without_a_result": 0, "barrier_standard_error_eV": 0.21, "barrier_standard_error_is": "from these cells' scatter", "chemical_potentials_against_the_elements_eV": {"In": -0.35, "Ga": -0.64, "P": -0.35, "Zr": -2.22, "Pt": -0.74}, "cells": [{"contact_face": "(100)", "contact_strains_percent": [-0.5, -0.5], "area_angstrom2": 64.1, "formula": "Ga16In16P36Pt41Zr12", "electron_barrier_eV": 0.59, "hole_barrier_eV": 1.15, "interface_energy_J_per_m2": 0.55, "rough_electron_barriers_at_the_semiconductors_upper_and_lower_faces_from_the_field_in_its_middle_eV": [0.83, 0.34], "k_mesh": [4, 4, 1], "largest_force_eV_per_angstrom": 0.097, "relaxation_settled": true, "thickest_mixed_layer_angstrom": 0.0, "contact_atoms": 53, "contact_atoms_over_3.6_angstrom_from_the_semiconductors": 32, "structure_from_the_learned_potential": {"lattice_angstrom": [[8.004, 0.0, 0.0], [0.0, 8.004, 0.0], [-0.007, 3.991, 37.713]], "species": ["Zr", "Zr", "Zr", "Zr", "Pt", "Pt", "Pt", "Pt", "Pt", "Pt", "Pt", "Pt", "Pt", "Pt", "Pt", "Pt", "P", "P", "P", "P", "In", "In", "In", "In", "P", "P", "P", "P", "Ga", "Ga", "Ga", "Ga", "P", "P", "P", "P", "In", "In", "In", "In", "P", "P", "P", "P", "Ga", "Ga", "Ga", "Ga", "P", "P", "P", "P", "In", "In", "In", "In", "P", "P", "P", "P", "Ga", "Ga", "Ga", "Ga", "P", "P", "P", "P", "In", "In", "In", "In", "P", "P", "P", "P", "Ga", "Ga", "Ga", "Ga", "P", "P", "P", "P", "Pt", "Pt", "Pt", "Pt", "Pt", "Pt", "Pt", "Pt", "Pt", "Zr", "Zr", "Zr", "Zr", "Pt", "Pt", "Pt", "Pt", "Pt", "Pt", "Pt", "Pt", "Pt", "Pt", "Pt", "Pt", "Zr", "Zr", "Zr", "Zr", "Pt", "Pt", "Pt", "Pt", "Pt", "Pt", "Pt", "Pt"], "cartesian_positions_angstrom": [[0.001, 5.999, -14.982], [4.003, 1.996, -14.982], [4.003, 6.0, -14.982], [0.001, 1.998, -14.982], [6.006, 8.001, -15.021], [2.004, 3.998, -15.02], [2.003, 8.001, -15.021], [6.005, 3.998, -15.02], [6.005, 6.001, -13.006], [2.003, 6.001, -13.005], [2.003, 1.999, -13.005], [6.005, 1.999, -13.005], [8.005, 7.999, -12.891], [4.003, 7.999, -12.89], [4.003, 3.997, -12.891], [8.005, 3.997, -12.89], [2.003, 8.005, -11.6], [2.003, 4.003, -11.6], [6.006, 8.004, -11.6], [6.005, 4.003, -11.6], [6.006, 2.005, -9.888], [2.004, 6.007, -9.888], [2.004, 2.005, -9.888], [6.006, 6.007, -9.888], [4.005, 6.009, -8.334], [0.003, 2.007, -8.334], [4.005, 2.007, -8.334], [0.003, 6.009, -8.334], [0.003, 0.006, -7.019], [0.003, 4.008, -7.019], [4.005, 8.01, -7.019], [4.005, 4.008, -7.019], [6.006, -0.0, -5.731], [6.006, 4.002, -5.731], [2.004, 8.004, -5.731], [2.004, 4.002, -5.731], [6.003, 6.003, -4.164], [6.003, 2.001, -4.164], [2.001, 6.003, -4.164], [2.001, 2.001, -4.164], [8.004, 6.003, -2.616], [0.0, 2.001, -2.616], [4.002, 6.003, -2.616], [4.002, 2.001, -2.616], [0.0, 0.0, -1.308], [0.0, 4.002, -1.308], [4.002, 8.004, -1.308], [4.002, 4.002, -1.308], [6.003, 0.0, 0.0], [6.003, 4.002, 0.0], [2.001, 8.004, 0.0], [2.001, 4.002, 0.0], [6.003, 6.003, 1.549], [6.003, 2.001, 1.549], [2.001, 6.003, 1.549], [2.001, 2.001, 1.549], [8.004, 6.003, 3.098], [0.0, 2.001, 3.098], [4.002, 6.003, 3.098], [4.002, 2.001, 3.098], [0.0, 0.0, 4.406], [0.0, 4.002, 4.406], [4.002, 8.004, 4.406], [4.002, 4.002, 4.406], [6.003, -0.006, 5.705], [6.006, 3.996, 5.716], [2.002, 7.999, 5.705], [1.999, 3.996, 5.716], [6.009, 6.005, 7.263], [1.99, 1.989, 7.263], [1.99, 6.005, 7.263], [6.01, 1.988, 7.263], [3.999, 6.014, 8.8], [4.0, 1.963, 8.8], [-0.002, 1.947, 8.823], [-0.003, 6.034, 8.824], [-0.003, 3.99, 10.02], [4.001, 3.987, 10.044], [4.0, 7.99, 10.159], [8.001, 7.992, 10.228], [2.035, 3.988, 11.412], [5.963, 3.991, 11.413], [2.039, 7.99, 11.512], [5.958, 7.992, 11.513], [2.031, 1.977, 12.703], [5.967, 1.979, 12.703], [2.032, 5.997, 12.704], [5.969, 5.999, 12.704], [-0.004, 3.985, 12.766], [2.006, 7.989, 14.655], [5.986, 7.99, 14.655], [2.016, 3.986, 14.679], [5.978, 3.987, 14.68], [3.997, 1.994, 14.555], [3.998, 5.976, 14.556], [-0.004, 6.042, 14.624], [-0.004, 1.93, 14.625], [1.997, 5.995, 16.653], [1.998, 1.98, 16.653], [6.0, 5.996, 16.653], [5.999, 1.98, 16.654], [-0.002, 7.988, 16.664], [-0.003, 3.985, 16.654], [3.999, 7.987, 16.626], [3.999, 3.986, 16.617], [1.999, 7.989, 18.683], [2.008, 3.987, 18.674], [5.996, 7.989, 18.683], [5.987, 3.987, 18.674], [-0.005, 5.982, 18.674], [-0.005, 1.991, 18.674], [3.997, 5.99, 18.671], [3.997, 1.983, 18.671], [1.996, 5.989, 20.698], [1.996, 1.988, 20.698], [5.998, 5.989, 20.698], [5.998, 1.988, 20.698], [-0.004, 7.988, 20.699], [-0.004, 3.986, 20.694], [3.999, 7.988, 20.699], [3.998, 3.986, 20.697]]}, "structure_relaxed_in_r2scan": {"lattice_angstrom": [[8.004, 0.0, 0.0], [0.0, 8.004, 0.0], [-0.003, 3.993, 37.733]], "species": ["Zr", "Zr", "Zr", "Zr", "Pt", "Pt", "Pt", "Pt", "Pt", "Pt", "Pt", "Pt", "Pt", "Pt", "Pt", "Pt", "P", "P", "P", "P", "In", "In", "In", "In", "P", "P", "P", "P", "Ga", "Ga", "Ga", "Ga", "P", "P", "P", "P", "In", "In", "In", "In", "P", "P", "P", "P", "Ga", "Ga", "Ga", "Ga", "P", "P", "P", "P", "In", "In", "In", "In", "P", "P", "P", "P", "Ga", "Ga", "Ga", "Ga", "P", "P", "P", "P", "In", "In", "In", "In", "P", "P", "P", "P", "Ga", "Ga", "Ga", "Ga", "P", "P", "P", "P", "Pt", "Pt", "Pt", "Pt", "Pt", "Pt", "Pt", "Pt", "Pt", "Zr", "Zr", "Zr", "Zr", "Pt", "Pt", "Pt", "Pt", "Pt", "Pt", "Pt", "Pt", "Pt", "Pt", "Pt", "Pt", "Zr", "Zr", "Zr", "Zr", "Pt", "Pt", "Pt", "Pt", "Pt", "Pt", "Pt", "Pt"], "cartesian_positions_angstrom": [[0.001, 6.0, -14.949], [4.003, 1.997, -14.948], [4.003, 6.0, -14.948], [0.001, 1.998, -14.949], [6.005, 8.001, -15.014], [2.003, 3.999, -15.015], [2.001, 8.001, -15.014], [6.004, 3.999, -15.015], [6.004, 6.0, -13.028], [2.002, 6.0, -13.028], [2.002, 1.998, -13.028], [6.004, 1.998, -13.028], [8.005, 8.001, -12.884], [4.003, 8.001, -12.882], [4.003, 3.999, -12.881], [8.005, 3.999, -12.884], [2.001, 8.002, -11.558], [2.002, 4.0, -11.558], [6.004, 8.002, -11.558], [6.004, 4.0, -11.558], [6.004, 1.999, -9.903], [2.002, 6.001, -9.903], [2.002, 1.999, -9.903], [6.004, 6.001, -9.903], [4.003, 6.002, -8.358], [0.001, 2.0, -8.358], [4.003, 2.0, -8.358], [0.001, 6.002, -8.358], [0.0, -0.001, -7.036], [0.0, 4.001, -7.036], [4.003, 8.003, -7.036], [4.003, 4.001, -7.036], [6.004, -0.0, -5.728], [6.004, 4.002, -5.728], [2.002, 8.004, -5.728], [2.002, 4.002, -5.728], [6.003, 6.003, -4.164], [6.003, 2.001, -4.164], [2.001, 6.003, -4.164], [2.001, 2.001, -4.164], [8.004, 6.003, -2.616], [0.0, 2.001, -2.616], [4.002, 6.003, -2.616], [4.002, 2.001, -2.616], [0.0, 0.0, -1.308], [0.0, 4.002, -1.308], [4.002, 8.004, -1.308], [4.002, 4.002, -1.308], [6.003, 0.0, 0.0], [6.003, 4.002, 0.0], [2.001, 8.004, 0.0], [2.001, 4.002, 0.0], [6.003, 6.003, 1.549], [6.003, 2.001, 1.549], [2.001, 6.003, 1.549], [2.001, 2.001, 1.549], [8.004, 6.003, 3.098], [0.0, 2.001, 3.098], [4.002, 6.003, 3.098], [4.002, 2.001, 3.098], [0.0, 0.0, 4.406], [0.0, 4.002, 4.406], [4.002, 8.004, 4.406], [4.002, 4.002, 4.406], [6.004, -0.003, 5.706], [6.007, 3.999, 5.717], [2.0, 8.001, 5.706], [1.997, 3.999, 5.717], [6.009, 6.006, 7.268], [1.994, 1.991, 7.268], [1.994, 6.006, 7.268], [6.009, 1.991, 7.268], [4.001, 6.012, 8.799], [4.001, 1.977, 8.8], [-0.001, 1.955, 8.825], [-0.001, 6.034, 8.825], [-0.001, 3.994, 10.032], [4.001, 3.994, 10.053], [4.001, 7.996, 10.14], [8.003, 7.996, 10.225], [2.019, 3.992, 11.396], [5.983, 3.992, 11.396], [2.05, 7.994, 11.491], [5.952, 7.994, 11.491], [2.021, 1.983, 12.703], [5.98, 1.983, 12.703], [2.021, 6.0, 12.703], [5.98, 6.0, 12.702], [-0.002, 3.991, 12.827], [2.006, 7.993, 14.697], [5.994, 7.993, 14.697], [2.03, 3.991, 14.718], [5.97, 3.991, 14.719], [4.0, 2.004, 14.512], [4.0, 5.977, 14.512], [-0.002, 6.065, 14.622], [-0.002, 1.916, 14.622], [2.003, 5.999, 16.681], [2.003, 1.981, 16.681], [5.997, 5.999, 16.681], [5.997, 1.982, 16.681], [-0.002, 7.992, 16.726], [-0.002, 3.99, 16.702], [4.0, 7.992, 16.675], [4.0, 3.99, 16.661], [2.008, 7.992, 18.718], [2.012, 3.99, 18.707], [5.992, 7.992, 18.718], [5.988, 3.99, 18.707], [-0.002, 5.984, 18.688], [-0.002, 1.997, 18.688], [4.0, 5.991, 18.687], [4.0, 1.989, 18.687], [1.998, 5.99, 20.722], [1.998, 1.99, 20.722], [6.002, 5.99, 20.722], [6.002, 1.99, 20.722], [-0.002, 7.992, 20.732], [-0.002, 3.99, 20.728], [4.0, 7.992, 20.735], [4.0, 3.99, 20.737]]}}, {"contact_face": "(100)", "contact_strains_percent": [-0.5, -0.5], "area_angstrom2": 80.1, "formula": "Ga20In20P44Pt48Zr15", "electron_barrier_eV": 1.01, "hole_barrier_eV": 0.72, "interface_energy_J_per_m2": 0.96, "rough_electron_barriers_at_the_semiconductors_upper_and_lower_faces_from_the_field_in_its_middle_eV": [0.92, 1.1], "k_mesh": [4, 4, 1], "largest_force_eV_per_angstrom": 0.088, "relaxation_settled": true, "thickest_mixed_layer_angstrom": 1.8, "contact_atoms": 63, "contact_atoms_over_3.6_angstrom_from_the_semiconductors": 31, "structure_from_the_learned_potential": {"lattice_angstrom": [[4.002, 8.004, 0.0], [-8.004, 4.002, 0.0], [-4.238, -2.801, 36.785]], "species": ["Zr", "Zr", "Zr", "Zr", "Zr", "Pt", "Pt", "Pt", "Pt", "Pt", "P", "P", "P", "P", "Pt", "Pt", "Pt", "Pt", "Pt", "Pt", "P", "In", "In", "In", "In", "In", "P", "P", "P", "P", "P", "Ga", "Ga", "Ga", "Ga", "Ga", "P", "P", "P", "P", "P", "In", "In", "In", "In", "In", "P", "P", "P", "P", "P", "Ga", "Ga", "Ga", "Ga", "Ga", "P", "P", "P", "P", "P", "In", "In", "In", "In", "In", "P", "P", "P", "P", "P", "Ga", "Ga", "Ga", "Ga", "Ga", "P", "P", "P", "P", "P", "In", "In", "In", "In", "In", "P", "P", "P", "P", "P", "Ga", "Ga", "Ga", "Ga", "Pt", "Ga", "Pt", "Pt", "P", "Pt", "P", "P", "Pt", "Pt", "P", "Pt", "Pt", "Pt", "Pt", "Pt", "Pt", "Zr", "Zr", "Zr", "Zr", "Zr", "Pt", "Pt", "Pt", "Pt", "Pt", "Pt", "Pt", "Pt", "Pt", "Pt", "Pt", "Pt", "Pt", "Pt", "Pt", "Zr", "Zr", "Zr", "Zr", "Zr", "Pt", "Pt", "Pt", "Pt", "Pt", "Pt", "Pt", "Pt", "Pt", "Pt"], "cartesian_positions_angstrom": [[1.556, 3.384, -14.339], [2.309, 8.635, -14.34], [-3.44, 9.652, -14.327], [-0.699, 6.364, -14.328], [-4.067, 3.996, -14.332], [-1.273, 3.558, -14.427], [-6.875, 4.446, -14.413], [-3.585, 6.81, -14.379], [-0.544, 9.187, -14.375], [1.949, 6.034, -12.591], [-4.458, 7.962, -12.374], [-0.041, 4.418, -12.352], [0.359, 7.99, -12.332], [-4.089, 11.568, -12.305], [-5.291, 5.742, -12.34], [-2.921, 2.245, -12.328], [-1.839, 10.878, -12.282], [-2.277, 5.103, -12.269], [-0.095, 1.975, -12.259], [-2.056, 7.99, -12.033], [-4.096, 4.05, -11.128], [-6.044, 6.525, -9.884], [1.98, 5.437, -9.891], [-1.891, 2.029, -9.925], [-1.982, 9.702, -9.882], [-2.041, 6.319, -9.873], [-4.016, 9.991, -8.364], [-0.002, 6.025, -8.358], [0.049, 9.956, -8.357], [-4.04, 6.053, -8.324], [0.026, 2.02, -8.295], [-4.005, 4.004, -7.086], [-3.996, 8.015, -6.99], [0.018, -0.025, -7.037], [-0.05, 4.043, -7.006], [0.044, 8.001, -7.012], [-5.986, 3.997, -5.733], [1.981, 4.01, -5.714], [2.03, 7.997, -5.709], [-2.034, 4.003, -5.715], [-1.978, 8.007, -5.71], [-2.001, 10.005, -4.164], [-6.003, 6.003, -4.164], [2.001, 6.003, -4.164], [-2.001, 2.001, -4.164], [-2.001, 6.003, -4.164], [0.0, 10.005, -2.616], [-4.002, 6.003, -2.616], [-4.002, 10.005, -2.616], [0.0, 2.001, -2.616], [0.0, 6.003, -2.616], [-4.002, 4.002, -1.308], [-4.002, 8.004, -1.308], [0.0, 0.0, -1.308], [0.0, 4.002, -1.308], [0.0, 8.004, -1.308], [-6.003, 4.002, 0.0], [2.001, 4.002, 0.0], [2.001, 8.004, 0.0], [-2.001, 4.002, 0.0], [-2.001, 8.004, 0.0], [-2.001, 10.005, 1.549], [-6.003, 6.003, 1.549], [2.001, 6.003, 1.549], [-2.001, 2.001, 1.549], [-2.001, 6.003, 1.549], [0.0, 10.005, 3.098], [-4.002, 6.003, 3.098], [-4.002, 10.005, 3.098], [0.0, 2.001, 3.098], [0.0, 6.003, 3.098], [-4.002, 4.002, 4.406], [-4.002, 8.004, 4.406], [0.0, 0.0, 4.406], [0.0, 4.002, 4.406], [0.0, 8.004, 4.406], [-5.992, 3.928, 5.724], [1.996, 4.009, 5.68], [1.998, 8.066, 5.708], [-2.002, 4.025, 5.734], [-1.997, 7.972, 5.71], [-5.995, 5.985, 7.172], [1.994, 6.038, 7.186], [-2.01, 6.015, 7.331], [-2.073, 2.049, 7.311], [-1.896, 9.917, 7.313], [-4.01, 9.927, 8.71], [0.019, 2.011, 8.734], [-4.081, 5.931, 8.824], [0.052, 6.093, 8.866], [0.046, 9.813, 8.993], [-3.899, 11.94, 9.923], [0.252, 3.996, 10.038], [-4.299, 7.986, 10.066], [-4.428, 3.861, 10.117], [0.539, 7.868, 10.38], [-1.321, 6.503, 11.233], [-6.303, 3.753, 11.856], [1.988, 4.247, 11.838], [1.583, 6.557, 12.029], [2.932, 8.476, 12.074], [-2.251, 2.497, 12.206], [-1.832, 9.492, 12.234], [-3.238, 7.65, 12.317], [-3.622, 4.748, 12.374], [-5.683, 5.976, 12.343], [-0.806, 4.276, 12.318], [0.89, 5.648, 14.22], [-7.858, 3.984, 14.431], [-1.504, 8.801, 14.435], [-4.66, 6.402, 14.446], [-2.334, 3.19, 14.456], [1.25, 8.427, 14.275], [0.493, 2.698, 14.22], [-4.315, 9.323, 14.247], [-5.126, 3.55, 14.39], [-1.884, 6.01, 14.366], [-3.484, 4.81, 16.42], [-5.919, 8.028, 16.263], [-0.292, 7.182, 16.338], [-2.738, 10.4, 16.401], [-1.104, 1.595, 16.36], [-0.672, 4.395, 16.332], [-3.124, 7.62, 16.371], [2.467, 6.813, 16.321], [-3.906, 1.988, 16.393], [-6.289, 5.213, 16.378], [-2.298, 3.196, 18.419], [-4.715, 6.424, 18.398], [0.91, 5.597, 18.372], [-1.508, 8.797, 18.394], [-7.915, 4.001, 18.393], [-1.891, 6.015, 18.379], [-4.319, 9.203, 18.415], [1.303, 8.386, 18.398], [-5.122, 3.61, 18.406], [0.514, 2.806, 18.382], [-3.503, 4.794, 20.426], [-5.93, 8.004, 20.441], [-0.303, 7.203, 20.419], [-2.689, 10.401, 20.431], [-1.102, 1.616, 20.422], [-0.711, 4.398, 20.414], [-3.111, 7.575, 20.436], [2.502, 6.832, 20.441], [-3.892, 2.012, 20.416], [-6.306, 5.205, 20.435]]}, "structure_relaxed_in_r2scan": {"lattice_angstrom": [[4.002, 8.004, 0.0], [-8.004, 4.002, 0.0], [-4.231, -2.798, 36.787]], "species": ["Zr", "Zr", "Zr", "Zr", "Zr", "Pt", "Pt", "Pt", "Pt", "Pt", "P", "P", "P", "P", "Pt", "Pt", "Pt", "Pt", "Pt", "Pt", "P", "In", "In", "In", "In", "In", "P", "P", "P", "P", "P", "Ga", "Ga", "Ga", "Ga", "Ga", "P", "P", "P", "P", "P", "In", "In", "In", "In", "In", "P", "P", "P", "P", "P", "Ga", "Ga", "Ga", "Ga", "Ga", "P", "P", "P", "P", "P", "In", "In", "In", "In", "In", "P", "P", "P", "P", "P", "Ga", "Ga", "Ga", "Ga", "Ga", "P", "P", "P", "P", "P", "In", "In", "In", "In", "In", "P", "P", "P", "P", "P", "Ga", "Ga", "Ga", "Ga", "Pt", "Ga", "Pt", "Pt", "P", "Pt", "P", "P", "Pt", "Pt", "P", "Pt", "Pt", "Pt", "Pt", "Pt", "Pt", "Zr", "Zr", "Zr", "Zr", "Zr", "Pt", "Pt", "Pt", "Pt", "Pt", "Pt", "Pt", "Pt", "Pt", "Pt", "Pt", "Pt", "Pt", "Pt", "Pt", "Zr", "Zr", "Zr", "Zr", "Zr", "Pt", "Pt", "Pt", "Pt", "Pt", "Pt", "Pt", "Pt", "Pt", "Pt"], "cartesian_positions_angstrom": [[1.558, 3.388, -14.32], [2.323, 8.614, -14.333], [-3.457, 9.657, -14.287], [-0.68, 6.346, -14.291], [-4.061, 3.988, -14.29], [-1.272, 3.551, -14.429], [-6.862, 4.445, -14.42], [-3.593, 6.811, -14.376], [-0.53, 9.173, -14.367], [1.932, 6.058, -12.607], [-4.482, 7.941, -12.343], [-0.013, 4.408, -12.289], [0.371, 8.005, -12.286], [-4.117, 11.567, -12.226], [-5.268, 5.725, -12.333], [-2.896, 2.234, -12.349], [-1.866, 10.937, -12.298], [-2.263, 5.044, -12.289], [-0.076, 1.966, -12.324], [-2.067, 7.99, -12.106], [-4.089, 4.022, -11.05], [-6.03, 6.522, -9.864], [1.977, 5.416, -9.864], [-1.906, 2.013, -9.911], [-1.975, 9.721, -9.91], [-2.051, 6.29, -9.911], [-4.002, 9.992, -8.377], [-0.018, 6.039, -8.374], [0.04, 9.953, -8.347], [-4.021, 6.042, -8.312], [0.022, 2.006, -8.303], [-4.008, 4.0, -7.068], [-3.989, 8.02, -7.0], [0.016, -0.033, -7.041], [-0.05, 4.043, -7.02], [0.029, 7.992, -7.008], [-5.994, 3.999, -5.729], [1.981, 4.012, -5.723], [2.027, 7.996, -5.713], [-2.031, 4.001, -5.714], [-1.983, 8.008, -5.701], [-2.001, 10.005, -4.164], [-6.003, 6.003, -4.164], [2.001, 6.003, -4.164], [-2.001, 2.001, -4.164], [-2.001, 6.003, -4.164], [0.0, 10.005, -2.616], [-4.002, 6.003, -2.616], [-4.002, 10.005, -2.616], [0.0, 2.001, -2.616], [0.0, 6.003, -2.616], [-4.002, 4.002, -1.308], [-4.002, 8.004, -1.308], [0.0, 0.0, -1.308], [0.0, 4.002, -1.308], [0.0, 8.004, -1.308], [-6.003, 4.002, 0.0], [2.001, 4.002, 0.0], [2.001, 8.004, 0.0], [-2.001, 4.002, 0.0], [-2.001, 8.004, 0.0], [-2.001, 10.005, 1.549], [-6.003, 6.003, 1.549], [2.001, 6.003, 1.549], [-2.001, 2.001, 1.549], [-2.001, 6.003, 1.549], [0.0, 10.005, 3.098], [-4.002, 6.003, 3.098], [-4.002, 10.005, 3.098], [0.0, 2.001, 3.098], [0.0, 6.003, 3.098], [-4.002, 4.002, 4.406], [-4.002, 8.004, 4.406], [0.0, 0.0, 4.406], [0.0, 4.002, 4.406], [0.0, 8.004, 4.406], [-5.993, 3.957, 5.711], [1.989, 4.032, 5.681], [1.993, 8.058, 5.709], [-2.011, 4.012, 5.754], [-1.995, 7.984, 5.71], [-5.989, 6.01, 7.162], [1.969, 6.046, 7.21], [-2.002, 6.025, 7.319], [-2.078, 2.017, 7.332], [-1.918, 9.953, 7.288], [-4.016, 9.951, 8.696], [0.033, 2.026, 8.732], [-4.076, 6.004, 8.827], [0.029, 6.159, 8.893], [-0.019, 9.864, 9.007], [-3.819, 11.954, 9.917], [0.23, 4.028, 10.012], [-4.301, 8.06, 10.119], [-4.324, 3.948, 10.116], [-0.043, 7.969, 10.535], [-1.643, 6.234, 11.196], [-6.152, 3.707, 11.834], [1.904, 4.324, 11.847], [1.35, 6.614, 12.03], [3.128, 8.134, 12.121], [-1.961, 2.166, 12.336], [-1.512, 9.368, 12.083], [-3.198, 7.799, 12.36], [-3.6, 4.873, 12.354], [-5.704, 6.019, 12.374], [-0.875, 4.15, 12.286], [0.884, 5.602, 14.268], [-7.796, 3.954, 14.509], [-1.485, 8.807, 14.406], [-4.634, 6.41, 14.476], [-2.305, 3.182, 14.478], [1.233, 8.39, 14.204], [0.546, 2.692, 14.197], [-4.339, 9.331, 14.256], [-5.067, 3.554, 14.366], [-1.886, 5.997, 14.355], [-3.461, 4.795, 16.424], [-5.896, 8.026, 16.308], [-0.285, 7.188, 16.366], [-2.704, 10.376, 16.432], [-1.083, 1.596, 16.386], [-0.655, 4.392, 16.378], [-3.105, 7.625, 16.383], [2.479, 6.812, 16.365], [-3.892, 1.98, 16.405], [-6.268, 5.203, 16.412], [-2.281, 3.188, 18.423], [-4.698, 6.418, 18.413], [0.93, 5.596, 18.397], [-1.494, 8.789, 18.411], [-7.898, 3.996, 18.408], [-1.878, 6.011, 18.392], [-4.305, 9.195, 18.424], [1.318, 8.387, 18.411], [-5.105, 3.601, 18.413], [0.531, 2.8, 18.394], [-3.492, 4.781, 20.413], [-5.915, 7.99, 20.46], [-0.288, 7.2, 20.424], [-2.674, 10.406, 20.446], [-1.084, 1.621, 20.418], [-0.702, 4.394, 20.403], [-3.099, 7.575, 20.442], [2.518, 6.826, 20.446], [-3.874, 2.007, 20.41], [-6.29, 5.196, 20.445]]}}], "notes_on_the_results": {"notes": ["in cells 1 and 2 the two interfaces together are rich in the semiconductor's anions, as the search could choose among a face's endings and add atoms; a real contact with fewer to draw on could have another barrier", "in 1 of its 2 cells the two crystals have mixed, so the interface isn't abrupt: the barrier there is that of the mixed layer found, and not of the contact's own crystal and face, and the interface energy includes the heat of that reaction, as far as this thin cell and short search let it go", "the search could add or remove atoms at the chemical potentials given, as if from a reservoir, and the interface energy includes what that gained; had the two crystals been their only source, with pure elements left over or the alloy's proportions shifted, the same cells would give 1.25 J/m², or less if those elements reacted in turn", "along (001) this ordered alloy is a stack of pure planes, and the search tried only three of each face's four endings, so which parent compound's layer meets the contact, and a surplus of up to a plane, may come from that limit or from only a slight preference"]}, "run_times": ["structure search with the learned potential PET-MAD, 3 runs (121 to 147 atoms): 376 to 659 s each on 16 vCPUs (AMD EPYC, Intel Xeon).", "r²SCAN relaxation in our DFT code, 2 runs (121 to 147 atoms): 172 to 418 s each on 16 vCPUs (AMD EPYC).", "r²SCAN single point in our DFT code (121 atoms): 861 s on 16 vCPUs (Intel Xeon).", "r²SCAN single point in our DFT code (147 atoms): 294 s on 16 vCPUs (AMD EPYC)."]}